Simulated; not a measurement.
{"formula": "CaCd2As2", "space_group": "P-3m1", "property": "infrared spectrum", "method": {"name": "r²SCAN, from the harmonic vibrations at Γ and the Born charges", "program": "dft", "known_error": "In our tests of r²SCAN on 200 measured infrared and Raman lines of 41 crystals, half of the frequencies were within 1.6% and nine in ten within 7%, soft ones worst, but no intensity was compared with a measurement."}, "notes": ["By symmetry, the optical modes are 2A1g + 2Eg, seen in Raman spectra alone; and 2A2u + 2Eu, seen in infrared spectra alone.", "Only a few kinds of bond are examined in naming a mode's motion, so it may also stretch others.", "The lines are at their harmonic, transverse frequencies. Stability away from Γ wasn't calculated. Intensities are areas, averaged over directions and for a mole of the formula as it's written. A relative one has the largest as 100, and is null where symmetry forbids the line. Brackets give the direction of the field that is absorbed. Only the main shares of the kinetic energy are given."], "structure": {"cell": {"a": 4.408, "c": 7.197}, "sites": [["Ca", "1a", 0, 0, 0], ["Cd", "2d", "1/3", "2/3", 0.3661], ["As", "2d", "1/3", "2/3", 0.7625]], "relaxed_in": "r²SCAN", "starting_structure": "a measured one from the Crystallography Open Database"}, "values": {"infrared_active_lines": 4, "strongest_line_cm-1": 166, "its_intensity_km_per_mol": 1116, "total_intensity_km_per_mol": 1720, "highest_polar_longitudinal_frequency_cm-1": 217, "lines": [{"frequency_cm-1": 65, "symmetry": "Eg", "relative_intensity": null, "raman_active": true, "kinetic_energy": "Cd 66%, As 34%"}, {"frequency_cm-1": 97, "symmetry": "A1g", "relative_intensity": null, "raman_active": true, "kinetic_energy": "Cd 98%"}, {"frequency_cm-1": 126, "symmetry": "Eu (⊥ c)", "relative_intensity": 0, "raman_active": false, "kinetic_energy": "Ca 62%, Cd 30%"}, {"frequency_cm-1": 128, "symmetry": "A2u (∥ c)", "relative_intensity": 42, "raman_active": false, "kinetic_energy": "As 64%, Cd 31%", "motion": "stretches Cd–As"}, {"frequency_cm-1": 162, "symmetry": "A1g", "relative_intensity": null, "raman_active": true, "kinetic_energy": "As 98%", "motion": "stretches Cd–As"}, {"frequency_cm-1": 166, "symmetry": "Eu (⊥ c)", "relative_intensity": 100, "raman_active": false, "kinetic_energy": "As 57%, Ca 28%, Cd 15%", "motion": "stretches Cd–As"}, {"frequency_cm-1": 168, "symmetry": "Eg", "relative_intensity": null, "raman_active": true, "kinetic_energy": "As 66%, Cd 34%", "motion": "stretches Cd–As"}, {"frequency_cm-1": 188, "symmetry": "A2u (∥ c)", "relative_intensity": 13, "raman_active": false, "kinetic_energy": "Ca 85%"}]}, "ground_state": {"method": "r²SCAN", "program": "dft", "energy_above_hull_meV_per_atom": 0, "magnetic_order": "none"}, "notes_on_the_results": {"notes": ["The Born charges, as means over directions and each element's atoms, are 2.77 for Ca, 2.07 for Cd and −3.45 for As.", "The remaining notes are on the crystal's structure and ground state.", "At its size, the gap in r²SCAN is typically 20 to 40% too narrow, by our tests, and can be under half the real one."]}, "run_times": {"this_property": ["r²SCAN DFPT Γ-point phonons, permittivity and Born charges with their ground state (5 atoms, 450 k-points, further k-points of its own for the field's response): 44 s on 16 vCPUs (AMD EPYC)."]}}